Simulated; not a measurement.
{"formula": "BaVMoO6", "space_group": "C2", "property": "infrared spectrum", "method": {"name": "r²SCAN+U (U = 1 eV on V and 2.7 eV on Mo), from the harmonic vibrations at Γ and the Born charges, with those charges from Berry phases, and with the electronic permittivity in HSE06", "program": "dft", "known_error": "In our tests of r²SCAN on 200 measured infrared and Raman lines of 41 crystals, half of the frequencies were within 1.6% and nine in ten within 7%, soft ones worst, but no intensity was compared with a measurement; none of those tests was on a magnet."}, "notes": ["In our tests HSE06's electronic permittivity was 5% below the measured one in MnO, and 7 to 25% below PBEsol+U's in four oxides.", "By symmetry, the optical modes are 11A + 13B, seen in both Raman and infrared spectra.", "Only a few kinds of bond are examined in naming a mode's motion, so it may also stretch others.", "The lines are at their harmonic, transverse frequencies, and a negative one is imaginary. Stability away from Γ wasn't calculated. Intensities are areas, averaged over directions and for a mole of the formula as it's written. A relative one has the largest as 100. Brackets give the direction of the field that is absorbed. Only the main shares of the kinetic energy are given.", "The remaining notes are on the crystal's structure and ground state.", "r²SCAN+U can choose the wrong magnetic order, or give one to a crystal that really has none.", "A U can give moments to a compound with one d electron that really has none, as it does the metal SrVO₃, and VO₂, whose ions really pair."], "caution": "Some of these results are doubtful; see the notes after them.", "values": {"infrared_active_lines": 24, "strongest_line_cm-1": null, "as_calculated_for_the_unstable_structure": {"strongest_line_cm-1": 362, "its_intensity_km_per_mol": 2715, "total_intensity_km_per_mol": 11785, "highest_polar_longitudinal_frequency_cm-1": 801, "lines": [{"frequency_cm-1": -92, "symmetry": "B (⊥ b)", "relative_intensity": 11, "raman_active": true, "kinetic_energy": "V 48%, Mo 37%"}, {"frequency_cm-1": 86, "symmetry": "B (⊥ b)", "relative_intensity": 6, "raman_active": true, "kinetic_energy": "Ba 62%, O 20%"}, {"frequency_cm-1": 89, "symmetry": "A (∥ b)", "relative_intensity": 2, "raman_active": true, "kinetic_energy": "Ba 62%, O 16%"}, {"frequency_cm-1": 95, "symmetry": "B (⊥ b)", "relative_intensity": 4, "raman_active": true, "kinetic_energy": "Ba 50%, O 33%, Mo 16%"}, {"frequency_cm-1": 128, "symmetry": "A (∥ b)", "relative_intensity": 0, "raman_active": true, "kinetic_energy": "O 98%"}, {"frequency_cm-1": 192, "symmetry": "B (⊥ b)", "relative_intensity": 3, "raman_active": true, "kinetic_energy": "O 85%"}, {"frequency_cm-1": 216, "symmetry": "B (⊥ b)", "relative_intensity": 3, "raman_active": true, "kinetic_energy": "O 76%"}, {"frequency_cm-1": 220, "symmetry": "A (∥ b)", "relative_intensity": 2, "raman_active": true, "kinetic_energy": "O 99%"}, {"frequency_cm-1": 271, "symmetry": "B (⊥ b)", "relative_intensity": 44, "raman_active": true, "kinetic_energy": "O 67%, V 28%"}, {"frequency_cm-1": 288, "symmetry": "A (∥ b)", "relative_intensity": 63, "raman_active": true, "kinetic_energy": "O 57%, Mo 43%"}, {"frequency_cm-1": 344, "symmetry": "B (⊥ b)", "relative_intensity": 5, "raman_active": true, "kinetic_energy": "V 38%, Mo 33%, O 29%"}, {"frequency_cm-1": 362, "symmetry": "A (∥ b)", "relative_intensity": 100, "raman_active": true, "kinetic_energy": "O 51%, V 49%", "motion": "stretches V–O"}, {"frequency_cm-1": 377, "symmetry": "A (∥ b)", "relative_intensity": 2, "raman_active": true, "kinetic_energy": "O 71%, V 20%"}, {"frequency_cm-1": 430, "symmetry": "B (⊥ b)", "relative_intensity": 16, "raman_active": true, "kinetic_energy": "O 92%"}, {"frequency_cm-1": 443, "symmetry": "B (⊥ b)", "relative_intensity": 68, "raman_active": true, "kinetic_energy": "O 89%", "motion": "stretches V–O"}, {"frequency_cm-1": 465, "symmetry": "A (∥ b)", "relative_intensity": 18, "raman_active": true, "kinetic_energy": "O 96%", "motion": "stretches V–O"}, {"frequency_cm-1": 503, "symmetry": "B (⊥ b)", "relative_intensity": 1, "raman_active": true, "kinetic_energy": "O 95%", "motion": "stretches V–O"}, {"frequency_cm-1": 522, "symmetry": "B (⊥ b)", "relative_intensity": 16, "raman_active": true, "kinetic_energy": "O 94%", "motion": "stretches Mo–O"}, {"frequency_cm-1": 538, "symmetry": "A (∥ b)", "relative_intensity": 0, "raman_active": true, "kinetic_energy": "O 100%", "motion": "stretches Mo–O"}, {"frequency_cm-1": 623, "symmetry": "B (⊥ b)", "relative_intensity": 42, "raman_active": true, "kinetic_energy": "O 70%, V 17%", "motion": "stretches Mo–O and V–O"}, {"frequency_cm-1": 654, "symmetry": "A (∥ b)", "relative_intensity": 7, "raman_active": true, "kinetic_energy": "O 93%"}, {"frequency_cm-1": 663, "symmetry": "B (⊥ b)", "relative_intensity": 18, "raman_active": true, "kinetic_energy": "O 86%", "motion": "stretches Mo–O"}, {"frequency_cm-1": 676, "symmetry": "A (∥ b)", "relative_intensity": 2, "raman_active": true, "kinetic_energy": "O 94%", "motion": "stretches V–O and Mo–O"}, {"frequency_cm-1": 769, "symmetry": "A (∥ b)", "relative_intensity": 0, "raman_active": true, "kinetic_energy": "O 100%", "motion": "stretches Mo–O"}]}}, "structure": {"cell": {"a": 5.072, "b": 9.17, "c": 5.65, "beta": 92.17}, "sites": [["Ba", "2a", 0, 0, 0], ["V", "2b", 0, 0.3418, 0.5], ["Mo", "2b", 0, 0.6654, 0.5], ["O", "4c", 0.109, 0.5036, 0.3135], ["O", "4c", 0.2091, 0.2042, 0.2986], ["O", "4c", 0.2083, 0.7986, 0.3056]], "relaxed_in": "r²SCAN+U (U = 1 eV on V and 2.7 eV on Mo)", "starting_structure": "a calculated one from the Alexandria database"}, "ground_state": {"method": "r²SCAN+U", "program": "dft", "energy_above_hull_meV_per_atom": 91, "magnetic_order": "ferromagnetic", "kind_of_order_is_decided_in_this_method": false}, "notes_on_the_results": {"notes": ["No line or strength counts as a value, since the structure is unstable.", "The Born charges, as means over directions and each element's atoms, are 2.98 for Ba, 5.08 for V, 6.32 for Mo and −2.40 for O. A line's dipole needn't follow from the mean Born charges, since their principal values run from 2.58 to 3.73 for Ba, from 1.90 to 6.88 for V, from 3.99 to 8.02 for Mo and from −4.73 to −0.85 for O.", "An imaginary frequency means that in r²SCAN+U the crystal would distort along that vibration. Moving the atoms along the vibration at 92i cm⁻¹ would lower the space group to P1.", "The remaining notes are on the crystal's structure and ground state.", "The magnetic order is undecided, since the lowest states are too close to rank with confidence.", "The gap depends on the order: in r²SCAN+U and on the same k-points, another state, with opposed spins and no net moment, has a gap that is 0.07 eV wider."]}, "run_times": {"this_property": ["r²SCAN+U finite-difference Γ-point phonons with their ground state (9 atoms, 180 k-points, spin-polarised): 6.0 min on 16 vCPUs (Intel Xeon).", "r²SCAN+U single point with Berry-phase polarisation, 28 runs (9 atoms, 448 k-points, spin-polarised): 25 to 80 s each on 16 vCPUs, summing to 24 min.", "HSE06 single point (9 atoms, 60 k-points, spin-polarised): 3.4 min on 16 vCPUs (Intel Xeon).", "HSE06 DFPT permittivity and Born charges with their ground state (9 atoms, 60 k-points, further k-points of its own for the field's response, spin-polarised): 3.1 min on 32 vCPUs (Intel Xeon).", "Together these used 11 vCPU-hours."]}}